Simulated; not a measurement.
{"formula": "LaPdAgIn", "space_group": "R3m", "property": "optical response and colour of a metal", "method": {"name": "r²SCAN", "program": "dft", "known_error": "In our tests on 21 metals, its reflectance near 633 nm missed the measured one by 4 percentage points in the median, but by 19 to 28 in copper, TiN and AuAl₂, and in an earlier test by 38 in VN."}, "notes": ["The spectrum is that of independent particles, without local fields or spin–orbit coupling. The free electrons' damping isn't calculated, but taken as 0.1 eV. The transitions between bands are smeared by 0.1 eV, and their lifetimes, which would smooth peaks and dips, are left out.", "A reflectance is a flat surface's at normal incidence, and the colour is that of its mirror reflection in daylight. They and ε are means over polarisations. The film is free-standing and has that mean ε, and the sunlight is AM1.5G. The sphere is far smaller than the wavelength, and a value for a range is a mean over photon energy. The dip is the lowest clear local minimum from 390 to 750 nm, and its place is only rough.", "r²SCAN puts the filled d bands of Ag too high, so any transitions from them begin too low, in a true metal by some tenths of an eV. r²SCAN misplaces the f levels of La, so the transitions from or to them are unreliable.", "The lowest plasmon is taken as the first energy at which ε₁ rises through zero with an ε₂ under 2, or under 5 if that zero is sharp. The strongest peak of energy loss can lie far higher. Over 8 eV ε₁ often grazes zero, so the plasmon can be many eV wide, and another zero could have counted. Its energy hasn't been tested against measurement."], "structure": {"cell": {"a": 4.781, "c": 14.246}, "sites": [["La", "3a", 0, 0, 0], ["Pd", "3a", 0, 0, 0.2005], ["Ag", "3a", 0, 0, 0.7808], ["In", "3a", 0, 0, 0.5268]], "relaxed_in": "r²SCAN", "starting_structure": "a calculated one from the Alexandria database"}, "values": {"unscreened_plasma_energy_of_free_electrons_eV": 4.39, "least_unscreened_plasma_energy_over_polarisations_eV": 2.45, "polarisation_of_plasmon_and_onset": "across c", "lowest_plasmon_eV": 10.96, "interband_onset_eV": null, "reflectance_percent": {"450 nm": 38, "550 nm": 44, "633 nm": 52, "650 nm": 55}, "permittivity_at_633_nm": {"ε1": -3.8, "ε2": 8.9}, "dip_in_reflectance": {"wavelength_nm": 470, "reflectance_percent": 36}, "interband_ε2": {"0.5 eV": 58, "0.75 eV": 36, "1 eV": 31, "1.25 eV": 29, "1.5 eV": 19, "2 eV": 8.6, "3 eV": 9.1, "5 eV": 6.7}, "plasmonic_quality_−ε1/ε2_at_633_nm": 0.43, "colour_CIELAB": {"L*": 72, "a*": 2, "b*": 8, "C*": 8}, "sunlight_absorbed_by_an_opaque_piece_percent": 42, "daylight_through_a_10_nm_film_percent": 43, "width_of_hyperbolic_range_eV": 0.0, "absorption_of_a_small_sphere_in_water_um2_per_um3": {"400 to 700 nm": 25, "700 to 1350 nm": 5.8}, "mean_interband_ε2_from_800_to_2500_nm": 33}, "ground_state": {"method": "r²SCAN", "program": "dft", "energy_above_hull_meV_per_atom": 72, "magnetic_order": "none"}, "notes_on_the_results": {"notes": ["The free electrons' plasma energy is 4.39 eV (5.1 across c and 2.4 along c). The plasmon is given for light polarised across c, where the crystal conducts best. That polarisation's ε₁ first rises through zero at 2.61 eV, but with an ε₂ of 6.8 that is too damped to count as a plasmon. The lowest zero that is sharp, or has little loss, is the plasmon at 10.96 eV.", "Up to 8 eV, the mean ε₂ of the transitions between bands has a local peak of 54 at 0.6 eV. For light polarised across c, the ε₂ of the transitions between bands is already over 1 at 0.3 eV, the lowest energy that is looked at, so no onset is given. A clear window, in which it stays under 1 just above the plasmon, is looked for only where the plasmon lies under 5 eV.", "Between 0.5 and 5 eV, a small sphere of it in water absorbs with its most prominent peak at 2.52 eV, where its cross-section for each volume is 30 μm² per μm³ and ε is −1.3 + 6.9i for the polarisation that absorbs most. By 5 eV that cross-section has risen further, to 65. The sphere's plasmon needs ε₁ near −3.5 and a small ε₂.", "From 0.32 eV to 1.23 eV, ε₁ is negative for one polarisation and positive for another, and that is the widest of several such stretches. But to count as hyperbolic it has to be larger in size than ε₂ in both, and no such range is 0.05 eV wide. Within that stretch it comes nearest at 0.84 eV, where ε is −37 + 38i across c and 29 + 30i along c."]}, "run_times": {"this_property": ["r²SCAN single point with independent-particle optics (4 atoms, 675 k-points, 75 bands, k·p interpolation between the k-points): 53 s on 4 vCPUs (AMD EPYC)."]}}